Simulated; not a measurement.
{"formula": "Mn5(SO4)(OH)8", "space_group": "P-1", "property": "refractive index and optical absorption", "method": {"name": "r²SCAN+U by independent particles, moved to HSE06's gap, without excitons, local fields, phonons or spin–orbit coupling", "program": "dft", "known_error": "We have no test on magnets, and in our tests on 54 other crystals with direct gaps over 1.2 eV, it missed the refractive index measured below the gap by 3% on average."}, "notes": ["In a magnet one shift for all transitions is crude, and those within an ion's own shell, which colour many such crystals, are missing.", "The onsets share the error of HSE06's gap. In our tests on eight chalcogenides of divalent manganese, HSE06 missed the measured gap by 0.3 eV on average, and was about 1 eV too narrow in the one oxide.", "The remaining notes are on the crystal's structure and ground state.", "In our tests on oxides of divalent Mn or Ni, the gap in r²SCAN with a U was mostly too narrow, by up to 1.8 eV.", "r²SCAN+U can choose the wrong magnetic order, or give one to a crystal that really has none."], "values": {"refractive_index_at_long_wavelengths": 1.67, "electronic_permittivity": 2.78, "refractive_index_at_589_nm": 1.69, "birefringence_at_long_wavelengths": 0.006, "birefringence_at_589_nm": 0.006, "abbe_number": 48, "onset_of_direct_absorption_at_1_per_μm_eV": 4.67, "onset_above_band_gap_eV": 0.99, "onset_of_direct_absorption_at_10_per_μm_eV": 5.95, "direct_absorption_at_589_nm_per_μm": 0, "efficiency_of_an_ideal_solar_cell_0.5_μm_thick_by_direct_absorption_percent": 0.0}, "structure": {"cell": {"a": 7.588, "b": 8.543, "c": 8.516, "alpha": 98.41, "beta": 102.28, "gamma": 100.97}, "sites": [["Mn", "2i", 0.0176, 0.1818, 0.064], ["Mn", "2i", 0.0151, 0.5859, 0.19], ["Mn", "2i", 0.0115, 0.3067, 0.4471], ["Mn", "2i", 0.3204, 1.007, 0.3629], ["Mn", "2i", 0.2987, 0.111, 0.7509], ["H", "2i", 0.0448, 0.9399, 0.4513], ["H", "2i", 0.2728, 0.5752, 0.4859], ["H", "2i", 0.2764, 0.4482, 0.0834], ["H", "2i", 0.2763, 0.7808, 0.1227], ["H", "2i", 0.2797, 0.0409, 0.0171], ["H", "2i", 0.2883, 0.2853, 0.3115], ["H", "2i", 0.2849, 0.4015, 0.7133], ["H", "2i", 0.4465, 0.7424, 0.3884], ["S", "2i", 0.3988, 0.7332, 0.8407], ["O", "2i", 0.1447, 0.548, 0.4257], ["O", "2i", 0.1429, 0.4264, 0.057], ["O", "2i", 0.1485, 0.9232, 0.5297], ["O", "2i", 0.1734, 0.8109, 0.1617], ["O", "2i", 0.1711, 0.0432, 0.9342], ["O", "2i", 0.1837, 0.1978, 0.3065], ["O", "2i", 0.1778, 0.3115, 0.6941], ["O", "2i", 0.1898, 0.6929, 0.7969], ["O", "2i", 0.4629, 0.7371, 0.0182], ["O", "2i", 0.4674, 0.8957, 0.8028], ["O", "2i", 0.463, 0.6085, 0.743], ["O", "2i", 0.4859, 0.1475, 0.5997]], "relaxed_in": "r²SCAN+U (U = 1.7 eV on Mn)", "starting_structure": "a calculated one from the Materials Project"}, "ground_state": {"method": "r²SCAN+U", "program": "dft", "energy_above_hull_meV_per_atom": 3, "magnetic_order": "antiferromagnetic"}, "notes_on_the_results": {"notes": ["Every transition is moved up by 1.06 eV, which makes the least direct gap 3.71 eV, as in HSE06. The band gap in HSE06 is 3.67 eV, and without phonons nothing is absorbed between the two.", "The transition across r²SCAN+U's least direct gap is forbidden or nearly so: its Kane energy 2|p|²/m is under 0.01 eV. No transition at that point up to 3.0 eV higher has a mean Kane energy of 1 eV.", "Direct absorption that is under 1 per μm, but can still matter in a thick piece, begins at the least direct gap of 3.71 eV.", "Some polarisation reaches 1 per μm at 4.52 eV, and at 4.93 eV all of them do, a spread of 0.41 eV. The first polarisation lies at 29° from c and the last at 40° from a, 84° apart."]}, "run_times": {"this_property": ["HSE06 single point (104 atoms, 6 k-points, spin-polarised): 45 s on 32 vCPUs (AMD EPYC).", "r²SCAN+U single point with independent-particle optics (104 atoms, 48 k-points, 24-point k-mesh for the optics, 673 bands, k·p interpolation between the k-points, spin-polarised): 9.2 min on 16 vCPUs (AMD EPYC).", "r²SCAN+U single point with independent-particle optics (104 atoms, 48 k-points, 1 k-point for the optics, 245 empty bands, spin-polarised): 16 min on 16 vCPUs (Intel Xeon).", "Together these used 7.2 vCPU-hours."]}}